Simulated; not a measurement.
{"formula": "TiCo2", "space_group": "Fd-3m", "property": "dilute substitutional solute", "of": {"solute": "Si"}, "method": {"name": "r²SCAN supercell, relaxed in a fixed cell and corrected for its strain", "program": "dft", "known_error": "In pure non-magnetic metals, plain r²SCAN missed 22 measured heats of solution by 0.13 eV on average and up to 0.5, 32 changes of volume by 0.6 Å³ and up to 3.8, with transition metals' the worst, and 18 bindings with a vacancy by 0.07 eV and up to 0.2, and all three heats at saturation were 0.3 to 0.7 eV too high; no compound was checked; no magnet was checked in this functional."}, "notes": ["The remaining notes are on the crystal's structure and ground state.", "r²SCAN puts the magnetic metals Cr, Fe and Co too low in energy beside many of their compounds, so one that has been made can seem unstable, most of all where that element is among its competing phases.", "r²SCAN can give a metal moments that are too large, or that the real one lacks, and can choose the wrong order."], "structure": {"origin_choice": 2, "cell": {"a": 6.688}, "sites": [["Ti", "8a", 0.125, 0.125, 0.125], ["Co", "16d", 0.5, 0.5, 0.5]], "relaxed_in": "r²SCAN", "starting_structure": "a measured one from the Crystallography Open Database"}, "values": {"replaces": "Co", "heat_of_solution_from_its_element_eV": -1.39, "chemical_potential_of_the_replaced_atom_for_that_heat_from_its_element_eV": 0.0, "heat_of_solution_at_saturation_eV": 0.54, "change_of_volume_Å3_per_solute_atom": -0.6}, "ground_state": {"method": "r²SCAN", "program": "dft", "energy_above_hull_meV_per_atom": 48, "magnetic_order": "ferrimagnetic"}, "notes_on_the_results": {"notes": ["One atom of Si took the place of one of Co or Ti in a ferrimagnetic supercell of 48 atoms that repeats every 9.5 Å, and the atoms were relaxed in the fixed cell. Each of two unlike sites was calculated.", "Its heat of solution on Co is −1.39 eV, counted from Si (space group Fd-3m), so dissolving it gives off heat. By these energies the host lies above a mixture of other phases, and so can't grow in equilibrium. The conditions that those would set stand in for its growth, with a chemical potential, counted from the element at 0 K, of 0.00 eV for Co. The heat would be −0.53 eV on Ti. At saturation the heat on Co is 0.54 eV, with chemical potentials, counted from the elements at 0 K, of −1.93 eV for Si and 0.00 eV for Co, in equilibrium with elemental Co, solid TiCo from the Materials Project and solid Co₂TiSi from the Materials Project. The higher the heat at saturation, the less dissolves. The host lies 48 meV per atom above its competing phases of other formulas, and is taken as level with them for the chemical potentials, which is a convention: setting them by the host and some of those phases could move a heat by many times that much.", "With the Si on Co, relaxing moves the nearest atoms: 6 Co by 0.01 Å inwards; 6 Ti by 0.01 Å outwards. The Si stays on the site, and as nearest neighbours has 6 Co at 2.36 Å and 6 Ti at 2.78 Å. By the cell's stress and the host's bulk modulus, each atom of Si would shrink the crystal by 0.6 Å³, or 5% of a mean atom's volume. The Si has next to no moment. It changes the crystal's net moment by −2.18 μB.", "On Ti the Si would change the volume by −3.6 Å³, and has 12 Co at 2.77 Å and 4 Ti at 2.82 Å.", "No site between the atoms was calculated. Each cell was relaxed again after the Si had been pushed 0.3 Å off its place, so that no symmetry could hold it. That gained no more than 0.02 eV. A lower form may still have been missed. Zero-point motion and the entropy of vibrations are left out."]}, "run_times": {"this_property": ["Choice of a supercell: 3 s on 16 vCPUs (Intel Xeon).", "r²SCAN single point, 3 runs (6 atoms, 12×12×12 k-mesh, spin-polarised): 12 to 15 s each on 4 vCPUs (AMD EPYC), summing to 40 s.", "r²SCAN single point, 2 runs (48 atoms, 6×6×6 k-mesh, spin-polarised): 83 to 99 s each on 16 vCPUs (AMD EPYC).", "r²SCAN relaxation in a fixed cell, 6 runs (48 atoms, 3×3×3 k-mesh, spin-polarised): from 30 s (4 steps) to 2.8 min (5 steps) on 16 vCPUs (AMD EPYC), summing to 7.4 min.", "Together these used 2.8 vCPU-hours.", "Its runs, timed or not, include those on the perfect crystal, but not any shared ones behind its elements' energies and its competing phases."]}}